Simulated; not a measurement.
{"formula": "Ag3OsBr2Cl6", "space_group": "C2/m", "property": "effective masses", "method": {"name": "r²SCAN+rVV10 without spin–orbit coupling or phonons, as the bare bands' conductivity masses, averaged over each edge's carriers at 300 K", "program": "The DFT code and BoltzTraP2 26.3.1", "known_error": "Our tests don't cover masses that fail their checks, or that are from a gap under 0.1 eV."}, "notes": ["Carrier masses, by BoltzTraP2 on the DFT code's bands in r²SCAN+rVV10 without spin–orbit coupling, whose gap is 0.05 eV. They are averaged over the carriers in all of a band edge's valleys at 300 K, with one relaxation time. The figures in these notes are only a guide, and aren't given as values.", "The remaining notes are on the crystal's structure and ground state.", "Without a U, the gap in r²SCAN+rVV10 of a compound with moments on an open d shell can be several times too narrow.", "The magnetic orders were compared without spin–orbit coupling, which is strong on Os, and can change which is lowest.", "r²SCAN+rVV10 can choose the wrong magnetic order, or give one to a crystal that really has none."], "caution": "Some of these results are doubtful; see the notes after them.", "values": {"electron_mass_mₑ": null, "hole_mass_mₑ": null}, "structure": {"cell": {"a": 14.041, "b": 7.203, "c": 5.707, "beta": 93.93}, "sites": [["Ag", "2a", 0, 0, 0], ["Ag", "4f", 0.25, 0.25, 0.5], ["Os", "2d", 0, 0.5, 0.5], ["Br", "4i", 0.1817, 0, 0.1974], ["Cl", "4i", 0.3739, 0, 0.7418], ["Cl", "8j", 0.0773, 0.2708, 0.7259]], "relaxed_in": "r²SCAN+rVV10", "starting_structure": "a calculated one from the Alexandria database"}, "ground_state": {"method": "r²SCAN+rVV10", "program": "dft", "energy_above_hull_meV_per_atom": 6, "magnetic_order": "antiferromagnetic"}, "notes_on_the_results": {"notes": ["Electrons: 0.78 mₑ at 13° from [101], 1.54 along b and 9.70 at 31° from c, with a harmonic mean of 1.47. Their density-of-states mass, with all bands and valleys, is 3.08 mₑ. At the edge's own wavevector, the next band of its spin lies 0.25 eV higher. Among the states within 0.1 eV of the edge, that vertical distance falls to about 0.03 eV.", "Holes: 0.44 mₑ at 6° from the normal to the bc plane, 1.60 along b and 1.76 at 6° from c, with a harmonic mean of 0.86. Their density-of-states mass, with all bands and valleys, is 0.97 mₑ. At the edge's own wavevector, the next band of its spin lies 0.18 eV lower. Among the states within 0.1 eV of the edge, that vertical distance falls to about 0.08 eV.", "The magnetic cell is twice as large as the crystal's primitive cell. That folds the bands, so the next band can be the same one, brought from another wavevector.", "With a gap under 0.1 eV the masses are unsure, since a slight error in the levels could close it, or change a light mass greatly."]}, "run_times": {"this_property": ["r²SCAN+rVV10 single point with band energies, 8 runs (24 atoms, 180 k-points, spin-polarised): from 36 s (bands at 32 k-points) to 4.8 min (bands at 160 k-points) on 16 vCPUs, summing to 25 min.", "BoltzTraP2, band interpolation and Boltzmann transport (24 atoms, 12 bands, 735 irreducible k-points): 25 s on 4 vCPUs (AMD EPYC).", "Together these used 6.8 vCPU-hours."]}}